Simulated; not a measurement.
{"formula": "Ca", "space_group": "Fm-3m", "property": "relaxed structure and ground state", "method": {"name": "revPBE", "program": "dft", "in_general": "The crystal is relaxed with density functional theory in a plane-wave PAW code, using revPBE, a GGA functional, with spin. DFT starts from a learned potential's guess (PET-MAD or PET-OMat) where that lies near the starting structure, and from the starting structure too where the guess goes far. A few collinear magnetic orders are tried wherever a moment survives, and the relaxation keeps the starting symmetry unless such an order lowers it. All this is at 0 K, for perfectly ordered crystals, without zero-point energy, spin–orbit coupling, a Hubbard U or long-range dispersion forces."}, "values": {"volume_Å3_per_atom": 43.93, "density_g_per_cm3": 1.52, "formation_energy_eV_per_atom": 0.0, "band_gap_eV": 0.0, "magnetic_order": "none"}, "structure": {"cell": {"a": 5.601}, "sites": [["Ca", "4a", 0, 0, 0]], "relaxed_in": "revPBE", "starting_structure": "a measured one from the Crystallography Open Database", "before_relaxation": {"space_group": "Fm-3m", "cell": {"a": 5.588}, "sites": [["Ca", "4a", 0, 0, 0]]}}, "measured": ["Measured at 299 K: a = 5.588 Å (Bernstein and Smith, Acta Crystallographica, 1959; COD 9011033). The relaxed volume is 0.7% larger."], "notes_on_the_results": {"notes": ["Relaxed Ca: space group Fm-3m, 1 atom in the primitive cell, 43.93 Å³ per atom, 1.52 g/cm³", "Neighbours: Ca has 12 Ca at 3.96 Å [cuboctahedron].", "Formation energy: 0.000 eV per atom, from fcc Ca (space group Fm-3m).", "Magnetism: no moments survive from a start with parallel spins. The first, coarse run had moments, which died in the relaxation.", "Band gap (revPBE): none, so it is a metal. The density of states at the Fermi level, averaged over about 0.1 eV, is 1.42 per eV per atom."]}, "run_times": {"this_calculation": ["revPBE single point (1 atom, 6×6×6 k-mesh, spin-polarised): 1 s on 4 vCPUs (AMD EPYC).", "revPBE relaxation, 3 runs (1 atom, 4 steps): from 3 s (17×17×17 k-mesh) to 5 s (13×13×13 k-mesh, spin-polarised) on 4 vCPUs (AMD EPYC), summing to 13 s.", "revPBE single point with band energies (1 atom, 1,024 k-points, bands at 177 k-points): 1 s on 4 vCPUs (AMD EPYC).", "Together these used 60 vCPU-seconds."]}}